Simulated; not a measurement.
{"title": "A matched pair for the selective deposition of Ru: Ru(tmm)(CO)₃, with no inhibitor, on H-covered Co and on SiO₂", "precursor": "Ru(tmm)(CO)₃ [tricarbonyl(trimethylenemethane)ruthenium]", "co-reactant": "H₂ [hydrogen]", "series": ["Selective deposition: Ru(tmm)(CO)₃ [tricarbonyl(trimethylenemethane)ruthenium], with no inhibitor, on two surfaces. The first is each member in turn, and the second is amorphous SiO₂ with 4.1 OH per nm²", "Selective deposition: each precursor, with no inhibitor, on two surfaces. The first is Co(0001), with a full layer of H in fcc hollows, and the second is amorphous SiO₂ with 4.1 OH per nm²"], "method": "Plane-wave PAW DFT, on periodic slabs. Learned potentials quenched any glass and proposed the poses and paths, and r²SCAN+rVV10 refined the lowest, so it gives the structures, bond lengths and charges. The other functionals' energies are single points on those structures, with hybrids only where the slab has a gap. A lower pose or path may exist, and only a few sorts of first reaction were searched.", "known_errors": "Such calculations failed our test of whether they predict a measured selectivity. A kinetic rule, which we fixed beforehand, turned their energies into a call of growth on one surface, on the other, or with no selectivity. It was right for 22 of 50 published cases (44%), where always saying “no selectivity” is right for 25. Of the 25 selective cases it got 6 and had 3 backwards, and it called 9 of the other 25 selective. Where all the functionals agreed it was right for 19 of 38. On 24 further cases it got 11, as does that same guess. This tests the slabs, the energies and that rule together, and says nothing of any one energy's accuracy. The simpler comparisons of rates that are given here weren't tested themselves, and neither they nor the methods' agreement should be read as a forecast of whether or where a film grows. Each surface is one small, ideal patch, which is taken to stay as it is. A rate is that of the most reactive site that was found, however scarce, so a face with few such sites can seem as reactive as one with many. Steps, grain boundaries, dirt, later reactions, the precursor's decomposition in the gas and the growth of nuclei are left out, so a ratio of first steps' rates isn't a film's selectivity. This method's transition states missed our check against measurements: r²SCAN+rVV10 put 18 of 19, mostly of small molecules on silicon and metals, lower against the gas than experiments do, and was off by 0.38 eV on average (76% of their mean size, or 3.7 decades in a rate at 250 °C), and rev-vdW-DF2 by 0.30 eV (59%). A second check judged r²SCAN+rVV10's mean errors by pass marks that we fixed beforehand. Its measurements are mostly of small molecules, and its desorptions mostly of weakly bound ones, near 200 K. The 55 free-energy barriers to desorption from metals were 22% off, mostly too high, which passes, but is no better than guessing one value for all (rev-vdW-DF2 was 30% off, mostly too low, and misses). Without Au and Ag r²SCAN+rVV10's error is 32%, which would miss. The 31 on bare oxides and graphite were 18% off, which passes (rev-vdW-DF2 was 29% off, and misses). The 20 prefactors of desorption were 1.5 decades off, mostly too high, which only just passes, but is no better than guessing one value for all. The 16 free-energy barriers to a first reaction on metals were 26% off, mostly too low, which misses (rev-vdW-DF2 was 26% off, mostly too low, and misses). The 14 free-energy barriers to a layer's decomposition on metals were 51% off, mostly too high, which misses, and is no better than guessing one value for all (rev-vdW-DF2 was 50% off, and misses). The worst was four times too high, in a perfect layer that left its fragments no free site, and 3 more layers gave no value. The 10 chances that a precursor reacts at a collision were 4.2 decades off, too high in 8, which misses, and is no better than guessing one value for all (rev-vdW-DF2 was 4.0 decades off, too high in 8, and misses). About half of those references are our estimates from the dose that saturates a face, whereas the calculation is for its best site. The 12 chances that H₂ or CH₄ reacts at a collision with a metal were 1.6 decades off, too high in 12, which passes (rev-vdW-DF2 was 1.0 decades off, too high in 10, and passes). The 43 full layers' densities were 27% off, which misses. On metals the outcome was right for 42 of 43 molecules that react on heating, and 18 of 27 that leave whole, which misses. Another 5 of its slowest cases hadn't ended. No rate was checked for a precursor of Mo, Ru or Hf, on a native oxide, or for any precursor on a layer. The SiO₂ slab isn't in its lowest form. The values here count from the slab as it was prepared, unless they say otherwise.", "definitions": "Energies are electronic ones, in eV, with no zero-point term. A binding energy, a top and a reaction energy count from the surface and the molecule apart, and are negative where they lie lower. A reaction's top is its highest saddle, or what stands in for one, and its products may lie higher still. Its barrier is that top above the whole molecule's bound state, as it's given. No barrier was searched between that state and the gas or a path's start, so the desorption barrier is taken as the binding's size. A reaction's values are those of the site where its path was followed, and its product may lie lower at another. A table of the fastest reaction's rates takes each method's own fastest at each temperature. A star marks what is bound to the surface, and ·H a molecule or ligand that has taken up a hydrogen.", "rates": {"about": "Rates are by transition-state theory, from each named method's energies on r²SCAN+rVV10's structures, with a value for each temperature. The spread is the range of the methods' logarithms. rev-vdW-DF2 and optB88-vdW are close kin, so their agreement shows little. Gases are ideal, with their translation, rigid rotation, symmetry number and spin. Calculated vibrations are r²SCAN+rVV10's harmonic ones, of the whole molecule and of the surface's light atoms that it engages. A small imaginary one counts as real, and any under 50 cm⁻¹ is raised to that. Estimated vibrations come from a rule of ours, which turns a gas's rigid motions into soft vibrations and is fitted to calculated ones, so their prefactors are only typical ones. On 919 calculated states, most of them outside that fit, it misses the free energy's thermal part by 12% on average (about 13-fold in a rate at 280 °C), and by far more with bulky ligands, so it's shifted to match a like calculated state where there is one. Where H₂ meets a precursor's fragment, the estimate for a top or an added product is instead the median of the like calculated ones, which misses those by 7% on average. Every site is taken to cover 0.2 nm², to match the calculated one, to ignore its neighbours and to trap each molecule that strikes it while it's empty. Desorption follows from that by detailed balance. “At once” marks a constant over kT/h, about 10¹³ s⁻¹, where this theory fails and no spread is given. A reaction's rate is how fast an unreacted site is converted for good, if that were its only reaction. A product can fall back until its by-product leaves, or until a further step uses it up, which is assumed to take a second. Only the time that a site spends unreacted is counted, so a rate can exceed that step's. An H atom that splits off an arriving molecule on a metal is assumed not to return. The rate includes the wait for a molecule, so it can't exceed the collisions, and methods that all reach that limit may still differ on the barrier. Tunnelling, other conformers and a weakly bound molecule's free gliding are left out, so the spread isn't the whole error. These are single steps on an ideal face, and not rates of growth.", "celsius": [150, 250, 350], "pressures_Pa": {"precursor": 10, "co-reactant": 100}}, "surfaces": {"H-covered Co": {"is": "Co(0001), with a full layer of H in fcc hollows", "work_function_eV": {"r²SCAN+rVV10": 4.83}}, "SiO₂": {"is": "amorphous SiO₂ with 4.1 OH per nm²", "note": "This is one patch of 1.5 nm² of one glass, whose sites differ from each other and from other patches'. It has strained small rings, and hollows about 5 Å deep.", "its_form_here": "These are the values of another form of the surface, 0.02 eV below the prepared one in r²SCAN+rVV10, to which it relaxed once a molecule was taken off.", "slab's_band_edges_from_the_vacuum_eV": {"r²SCAN+rVV10": {"highest_filled": -7.92, "lowest_empty": -1.73}, "HSE06-D3(BJ)": {"highest_filled": -8.86, "lowest_empty": -1.55}}}}, "precursor_on_the_clean_surfaces": {"H-covered Co": {"cell": "0.84 nm², 80 atoms before the gas, 3×3 k-points and 540 eV", "doubts": ["A ligand's leaving with one of the face's H wasn't among the sorts that were searched, and its top might be lower."], "whole_molecule": {"held_by": "no bond or hydrogen bond, going by distances", "shortest_distances_Å": {"its H to the face's H": 2.35}, "bader_charge_of_the_bound_molecule_e": -0.03, "binding_energy_eV": {"r²SCAN+rVV10": -0.51, "rev-vdW-DF2": -0.41, "optB88-vdW": -0.58, "spread": "0.17 eV (33%)"}, "vibrations": "calculated", "desorption": {"log10_prefactor_per_second_at_250_C": 16.8, "log10_rate_constant_per_second": {"r²SCAN+rVV10": [12.0, 12.9, "at once"], "rev-vdW-DF2": ["at once", "at once", "at once"], "optB88-vdW": [12.2, 12.9]}}}, "fastest_reaction_by_r²SCAN+rVV10_at_250_C": {"equation": "Ru(tmm)(CO)₃ → Ru(tmm)(CO)₂* + CO*", "doubts": ["Its top is the highest structure on the lowest way through all that DFT's search calculated, and may be no true saddle.", "Some of these results are doubtful; see the notes after them."], "sort": "scission of its Ru–CO bond", "lengths_at_its_top_Å": {"Ru–C, parting": 2.98}, "bader_charge_of_the_gas's_atoms_at_its_end_e": -0.17, "barrier_eV": {"rev-vdW-DF2": 1.44, "optB88-vdW": 1.38}, "top_eV": {"rev-vdW-DF2": 1.03, "optB88-vdW": 0.8}, "reaction_energy_eV": {"r²SCAN+rVV10": 0.0, "rev-vdW-DF2": 0.42, "optB88-vdW": 0.22, "spread": "0.42 eV"}, "vibrations": "calculated and estimated", "notes_on_the_results": {"doubts": ["An approximate top stands in for its transition state, so its rate is rough. By r²SCAN+rVV10 at 250 °C its product mostly falls back, so its rate rests on the assumed further step, and would be higher if that is quicker, as when its parts move apart on the metal or one of them desorbs."]}}, "other_reactions": [{"equation": "Ru(tmm)(CO)₃ → C₇H₅O₃Ru* + H*, by C–H scission", "r²SCAN+rVV10": {"top_eV": 1.75, "reaction_energy_eV": 1.65}}]}, "SiO₂": {"cell": "1.45 nm², 101 atoms before the gas, 1×1 k-points and 540 eV", "whole_molecule": {"held_by": "1 hydrogen bond between its O and the face's H", "shortest_distances_Å": {"its O to the face's H": 2.04}, "bader_charge_of_the_bound_molecule_e": 0.04, "binding_energy_eV": {"rev-vdW-DF2": -0.73, "optB88-vdW": -1.06, "HSE06-D3(BJ)": -0.93, "ωB97M-V": -0.89}, "vibrations": "calculated", "desorption": {"log10_prefactor_per_second_at_250_C": 17.6, "log10_rate_constant_per_second": {"r²SCAN+rVV10": [8.8, 10.5, 11.6], "rev-vdW-DF2": [10.3, 11.7, 12.7], "optB88-vdW": [6.3, 8.5, 9.9], "HSE06-D3(BJ)": [7.9, 9.8, 11.0], "ωB97M-V": [8.4, 10.2]}}}, "fastest_reaction_by_r²SCAN+rVV10_at_250_C": {"equation": "O–H* + Ru(tmm)(CO)₃ → O–Ru(CO)₃(tmm·H)*", "doubts": ["Some of these results are doubtful; see the notes after them."], "sort": "addition of the face's O–H to its tmm ligand and its Ru", "lengths_at_its_top_Å": {"O–H, parting": 1.51, "H–C, forming": 1.3, "Ru–O, forming": 3.41}, "bader_charge_of_the_gas's_atoms_at_its_end_e": 0.73, "barrier_eV": {"r²SCAN+rVV10": 1.03, "rev-vdW-DF2": 0.96, "optB88-vdW": 0.96, "HSE06-D3(BJ)": 1.05, "ωB97M-V": 1.02, "spread": "0.09 eV (9%)"}, "top_eV": {"r²SCAN+rVV10": 0.17, "rev-vdW-DF2": 0.24, "optB88-vdW": -0.1, "HSE06-D3(BJ)": 0.12, "ωB97M-V": 0.13, "spread": "0.34 eV (200%)"}, "reaction_energy_eV": {"r²SCAN+rVV10": -1.23, "rev-vdW-DF2": -1.05, "optB88-vdW": -1.39, "HSE06-D3(BJ)": -1.19, "ωB97M-V": -1.33, "spread": "0.34 eV (28%)"}, "vibrations": "calculated", "log10_prefactor_per_second_at_250_C": 12.0, "notes_on_the_results": {"doubts": ["By r²SCAN+rVV10 at 250 °C its product mostly falls back, so its rate rests on the assumed further step, and would be higher if that is quicker.", "Its reaction energy is that of a lower form of the product, to which no way was calculated."]}}, "other_reactions": [{"equation": "Ru(tmm)(CO)₃ → Ru(tmm)(CO)₂* + CO", "doubts": ["Some of these results are doubtful; see the notes after them."], "r²SCAN+rVV10": {"top_eV": 1.03, "reaction_energy_with_the_by_product_in_the_gas_eV": 0.93}, "notes_on_the_results": {"doubts": ["Its saddle is very loose, or another motion's."]}}]}}, "co_reactant_on_the_clean_surface": {"H-covered Co": {"cell": "0.84 nm², 80 atoms before the gas, 3×3 k-points and 510 eV", "whole_molecule": {"held_by": "no bond or hydrogen bond, going by distances", "shortest_distances_Å": {"its H to the face's Co": 3.31}, "bader_charge_of_the_bound_molecule_e": -0.01, "binding_energy_eV": {"r²SCAN+rVV10": -0.04, "rev-vdW-DF2": -0.05, "optB88-vdW": -0.06, "spread": "0.02 eV"}, "vibrations": "calculated", "desorption": {"log10_prefactor_per_second_at_250_C": 11.3, "log10_rate_constant_per_second": {"r²SCAN+rVV10": [11.8, 11.7, 11.6], "rev-vdW-DF2": [11.8, 11.7, 11.6], "optB88-vdW": [11.6, 11.5, 11.5], "spread": [0.2, 0.2, 0.1]}}}, "fastest_reaction_by_r²SCAN+rVV10_at_250_C": {"equation": "H₂ → H* + H*", "doubts": ["Some of these results are doubtful; see the notes after them."], "sort": "scission of its H–H bond", "lengths_at_its_top_Å": {"H–H, parting": 1.48}, "bader_charge_of_the_gas's_atoms_at_its_end_e": -0.21, "barrier_eV": {"r²SCAN+rVV10": 1.22, "rev-vdW-DF2": 1.39, "optB88-vdW": 1.5, "spread": "0.28 eV (23%)"}, "top_eV": {"r²SCAN+rVV10": 1.17, "rev-vdW-DF2": 1.34, "optB88-vdW": 1.44, "spread": "0.27 eV (23%)"}, "reaction_energy_eV": {"r²SCAN+rVV10": 1.11, "rev-vdW-DF2": 1.27, "optB88-vdW": 1.37, "spread": "0.26 eV (23%)"}, "vibrations": "calculated", "log10_prefactor_per_second_at_250_C": 9.1, "notes_on_the_results": {"doubts": ["By r²SCAN+rVV10 at 250 °C its H could return within a second, so its rate holds only if that H is carried off."]}}, "log10_rate_of_the_fastest_reaction_per_site_per_second": {"r²SCAN+rVV10": [-7.9, -6.1], "rev-vdW-DF2": [-12.6, -9.5, -7.4], "optB88-vdW": [-13.7, -10.4, -8.2]}}}, "comparison": {"about": "These are calculated steps on ideal slabs, and no forecast of whether or where a film grows, even where the methods agree. A rule that we built on such steps called 22 of 50 published cases of selective deposition rightly (44%), where always saying “no selectivity” gets 25. What follows comes from the same states as the rates above. The precursor's uptake is how often an empty site gains it for at least a second. Where the bound molecule stays that long, every collision is assumed to count, less any that a calculated saddle before that state turns back. Otherwise it's the collisions times the chance of its likeliest reaction that leaves its central atom there. It has a range where a product can fall back or carry that atom off, or where the whole molecule, if it ignored its neighbours, would fill most sites but leaves within a second, as the further step that uses that state up takes a second or no time. Where r²SCAN+rVV10 has a by-product leave within that second, its calculated exit is the further step, and gives no range.", "log10_of_the_precursor's_uptake_on_H-covered Co_over_that_on_SiO₂": {"r²SCAN+rVV10": ["-11.1 to -9.0", "-10.6 to -6.6", "-11.4 to -3.5"], "rev-vdW-DF2": ["-15.3 to -10.2", "-14.7 to -6.5", "-13.4 to -3.4"], "optB88-vdW": ["-16.9 to -11.4", "-16.0 to -7.6", "-15.3 to -4.3"], "spread": [5.8, 5.4, 3.9]}, "at_250_C": "By r²SCAN+rVV10, on H-covered Co the precursor is taken up by reacting (Ru(tmm)(CO)₃ → Ru(tmm)(CO)₂* + CO*), at under 10^-10 s⁻¹. On H-covered Co the top is approximate, so the rate is rough. On H-covered Co every H is taken to stay, but some may leave as H₂ at this temperature, and the uptake at the freed atoms, which is left out, could be far faster and so overturn any lead of the other face's. On SiO₂ the precursor is taken up by reacting (O–H* + Ru(tmm)(CO)₃ → O–Ru(CO)₃(tmm·H)*), at about 10^-4 s⁻¹. Its calculated uptake is at least tenfold faster on SiO₂ by all 3 methods."}, "run_times": {"about": "Measured hours of all the calculations that this pair draws on, most of which other records share. A card is a GPU.", "programs": ["dft", "dft", "PET-MAD-S 1.6.0", "PET-OMat-S 1.0.0", "dft-python", "simple-dftd3 1.7"], "r²SCAN+rVV10": {"core_hours": 1450.26, "card_hours": 0.11}, "rev-vdW-DF2": {"core_hours": 39.01}, "optB88-vdW": {"core_hours": 32.88}, "HSE06-D3(BJ)": {"core_hours": 5.19, "card_hours": 0.09}, "ωB97M-V": {"core_hours": 29.33, "card_hours": 0.23}, "searches, and other runs": {"core_hours": 285.69, "card_hours": 0.19}}}